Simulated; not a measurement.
{"formula": "Fe2CoRuSb8", "space_group": "P2/m", "property": "electric field gradients and quadrupole couplings", "method": {"name": "r²SCAN", "program": "dft", "known_error": "In our tests on 74 crystals, none a known magnet or with a U, 83 quadrupole couplings lay typically 10% from the measured ones, but small ones can be far off, and in four salts with nearly degenerate d orbitals Fe's Mössbauer splittings were mostly 1.6 to 3 times too large."}, "notes": ["The gradients are for atoms at rest. Vzz is the tensor's principal value of largest size. A coupling is the size of eQVzz/h, for the isotope's tabulated quadrupole moment Q (Stone, IAEA, INDC(NDS)-0833, 2021). A site's number counts its element's sites in the structure's order.", "Spin–orbit coupling is left out, which can move the gradients at and beside Sb. In our tests it moved some heavy elements' by next to nothing, and Bi's in Bi₂Se₃ by over half.", "The remaining notes are on the crystal's structure and ground state.", "r²SCAN puts the magnetic metals Cr, Fe and Co too low in energy beside many of their compounds, so one that has been made can seem unstable, most of all where that element is among its competing phases.", "r²SCAN can give a metal moments that are too large, or that the real one lacks, and can choose the wrong order."], "caution": "Some of these results are doubtful; see the notes after them.", "structure": {"cell": {"a": 5.823, "b": 3.247, "c": 13.126, "beta": 89.74}, "sites": [["Fe", "2m", 0.4979, 0, 0.7537], ["Co", "1b", 0, 0.5, 0], ["Ru", "1f", 0, 0.5, 0.5], ["Sb", "2m", 0.3083, 0, 0.9296], ["Sb", "2m", 0.3195, 0, 0.4254], ["Sb", "2n", 0.1901, 0.5, 0.1778], ["Sb", "2n", 0.1928, 0.5, 0.6815]], "relaxed_in": "r²SCAN", "starting_structure": "a calculated one, made by putting other elements into a structure from the Materials Project or the Crystallography Open Database and relaxing it with the learned potential PET-OMat"}, "values": {"sites": {"Fe": {"Vzz_1e21_V_per_m2": -9.09, "asymmetry": 0.86}, "Co": {"Vzz_1e21_V_per_m2": 7.69, "asymmetry": 0.84, "isotope": "59Co", "quadrupole_coupling_size_MHz": 78.1, "highest_NQR_line_MHz": 15.5}, "Ru": {"Vzz_1e21_V_per_m2": 14.1, "asymmetry": 0.7, "isotope": "101Ru", "quadrupole_coupling_size_MHz": 156, "highest_NQR_line_MHz": 43.5}, "Sb1": {"Vzz_1e21_V_per_m2": -24.1, "asymmetry": 0.55, "Vzz_axis": "towards a neighbouring Fe", "isotope": "121Sb", "quadrupole_coupling_size_MHz": 316, "highest_NQR_line_MHz": 90.1}, "Sb2": {"Vzz_1e21_V_per_m2": -23.6, "asymmetry": 0.61, "Vzz_axis": "at 17° to its shortest bond (to Fe)", "isotope": "121Sb", "quadrupole_coupling_size_MHz": 309, "highest_NQR_line_MHz": 87.2}, "Sb3": {"Vzz_1e21_V_per_m2": -19.6, "asymmetry": 0.49, "Vzz_axis": "at 20° to its shortest bond (to Co)", "isotope": "121Sb", "quadrupole_coupling_size_MHz": 257, "highest_NQR_line_MHz": 74.0}, "Sb4": {"Vzz_1e21_V_per_m2": -25.0, "asymmetry": 0.22, "Vzz_axis": "at 44° to its shortest bond (to Fe)", "isotope": "121Sb", "quadrupole_coupling_size_MHz": 328, "highest_NQR_line_MHz": 97.6}}}, "ground_state": {"method": "r²SCAN", "program": "dft", "energy_above_hull_meV_per_atom": 74, "magnetic_order": "ferrimagnetic", "kind_of_order_is_decided_in_this_method": false}, "notes_on_the_results": {"notes": ["By Löwdin's projections, Sb1's p orbital along the axis of Vzz holds 1.26 electrons, and the two across it 1.04 each on average; Sb2's p orbital along the axis of Vzz holds 1.23 electrons, and the two across it 1.02 each on average; Sb4's p orbital along the axis of Vzz holds 1.25 electrons, and the two across it 1.04 each on average. These counts move charge from anions to cations, so they compare only between sites with like neighbours, and to about 0.03 electron. In our tests such counts followed large changes of a gradient, but not always those of about 10%.", "At Fe, Co and Ru, a coarser mesh of k-points may change the gradient by up to a quarter, or by 0.04 × 10²¹ V/m² where it is small.", "The gradients are those of the magnetic state, whose order, uneven filling of the orbitals or slight distortion can give a site a gradient or an asymmetry that the structure's symmetry forbids. Where it makes a site's atoms differ, the largest is given. Vzz runs from −9.09 to −8.76 at Fe. An NQR line leaves out the hyperfine field of that order, which would split it.", "Where the asymmetry is near 1, Vzz's sign and axis say little.", "The remaining notes are on the crystal's structure and ground state.", "The magnetic order is undecided, since the lowest states are too close to rank with confidence."]}, "run_times": {"this_property": ["r²SCAN single point with electric field gradients, 2 runs (24 atoms, spin-polarised): 4.4 min (405 k-points) and 5.2 min (192 k-points) on 16 vCPUs.", "r²SCAN single point (24 atoms, 192 k-points, spin-polarised): 6.8 min on 16 vCPUs (Intel Xeon).", "Together these used 4.4 vCPU-hours."]}}